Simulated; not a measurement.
{"formula": "Cs6GaBi3", "space_group": "P2_1/m", "property": "Bader charges", "method": {"name": "r²SCAN+rVV10, with Bader's analysis of the density", "program": "our DFT code", "known_error": "In our tests on over 100 crystals, our DFT code's and VASP's mean charges of an element differed by 0.01 e in the median, and by about 0.3 e at most, in perchlorates, where our DFT code's match a calculation with all the electrons."}, "notes": ["Sites are numbered by element in the order of the structure's list, and are given only where an element's atoms differ by 0.05 e or more.", "A Bader charge is not an oxidation state: in a salt it's usually smaller, and in an alloy it also counts how the atoms share the space.", "Our own script averages the atoms' charges, and gives any maximum of the density on a bond between two like atoms of a non-metal or metalloid to those atoms.", "The values leave out spin–orbit coupling.", "The remaining notes are on the crystal's structure and ground state.", "The ground state's two gaps alone don't show whether spin–orbit coupling has inverted the bands.", "Without spin–orbit coupling, the gap in r²SCAN+rVV10 of a compound of Pb, Bi or Po can be far wider than the real one, as it is in PbTe and Bi₂Te₃.", "With spin–orbit coupling a gap in r²SCAN+rVV10 is usually too narrow, unless the bands are inverted, so it needn't be nearer the real one than the gap without."], "values": {"mean_charges_e": {"Cs": 0.65, "Ga": 0.08, "Bi": -1.33}, "charges_of_unlike_sites_e": {"Cs1": 0.67, "Cs2": 0.67, "Cs3": 0.62, "Cs4": 0.66, "Cs5": 0.64, "Cs6": 0.65, "Bi1": -1.3, "Bi2": -1.37, "Bi3": -1.31}, "mean_basin_volumes_Å3": {"Cs": 41.4, "Ga": 27.1, "Bi": 59.8}}, "structure": {"cell": {"a": 10.975, "b": 6.537, "c": 12.925, "beta": 101.25}, "sites": [["Cs", "2e", 0.0437, 0.25, 0.0793], ["Cs", "2e", 0.0523, 0.25, 0.4459], ["Cs", "2e", 0.3685, 0.25, 0.9806], ["Cs", "2e", 0.3741, 0.25, 0.3252], ["Cs", "2e", 0.4052, 0.25, 0.6337], ["Cs", "2e", 0.7396, 0.25, 0.2167], ["Ga", "2e", 0.8243, 0.25, 0.7196], ["Bi", "2e", 0.0736, 0.25, 0.768], ["Bi", "2e", 0.6879, 0.25, 0.8773], ["Bi", "2e", 0.7122, 0.25, 0.5143]], "relaxed_in": "r²SCAN+rVV10", "starting_structure": "a guess, made by putting other elements into another crystal's structure, and relaxing or resizing it with learned potentials"}, "ground_state": {"method": "r²SCAN+rVV10", "program": "our DFT code", "energy_above_hull_meV_per_atom": 0, "magnetic_order": "none"}, "run_times": {"this_property": ["Our DFT code, r²SCAN+rVV10 single point with Bader charges (20 atoms, 50 k-points): 40 s on 16 vCPUs (Intel Xeon)."]}}